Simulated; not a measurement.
{"title": "Next cycle's ligand exchange, on α-cristobalite SiO₂(101) with 4.9 single silanols per nm²: first SnCl₄ binds at O–H and loses Cl as HCl; then H₂O replaces the grafted group's Cl with OH, releasing HCl (three times); and in this step SiCl₄ binds at the grafted group's O–H and loses Cl as HCl", "sort": "next cycle's ligand exchange", "process": "Steps of this sort occur in a precursor's half-cycle of atomic layer deposition. These molecules and this surface are one of many combinations that were calculated for comparison, and need not be a working process.", "equation": "Sn–O–H* + SiCl₄ → Sn–O–SiCl₃* + HCl", "notation": "A star marks what is bound to the surface. The atoms before a grafted atom count the surface's hydrogens that its ligands have taken, and it may be bonded to more.", "surface": "α-cristobalite SiO₂(101) with 4.9 single silanols per nm², carrying the product of O–H* + SnCl₄ → O–SnCl₃* + HCl, and then of O–SnCl₃* + H₂O → O–SnCl₂(OH)* + HCl, and then of O–SnCl₂(OH)* + H₂O → O–SnCl(OH)₂* + HCl, and then of O–SnCl(OH)₂* + H₂O → O–Sn(OH)₃* + HCl. Its Sn atom is bonded to one O and one OH of the face's own", "molecules": ["SnCl₄, tin tetrachloride", "H₂O, water", "SiCl₄, silicon tetrachloride", "HCl, hydrogen chloride"], "series": [{"series": "on α-cristobalite SiO₂(101) with 4.9 single silanols per nm²: first SnCl₄ binds at O–H and loses Cl as HCl; then H₂O replaces the grafted group's Cl with OH, releasing HCl (three times); and in this step MCl₄ binds at the grafted group's O–H and loses Cl as HCl", "what_changes": "the central atom M", "here": "Si"}, {"series": "on α-cristobalite SiO₂(101) with 4.9 single silanols per nm², at a grafted M–OH: SiCl₄ binds at O–H and loses Cl as HCl", "what_changes": "the hydroxide or amide that is grafted beneath", "here": "Sn(OH)₃"}], "method": {"slab": "The slab was cut from the bulk crystal, with two sheets of tetrahedra. Its lowest layers are held at the bulk's places, and their cut bonds are capped with H. Its top was annealed with the learned potential PET-MAD-S 1.6, and r²SCAN+rVV10 then chose among several forms. The cell has r²SCAN+rVV10's own lattice constants. For this record DFT relaxed all but the 40 held atoms of the slab's 118 (SnSi₃₂H₁₈O₆₇), in a periodic cell of 12.86 by 12.86 Å at 99° (1.63 nm²) that is 27.5 Å high. Any DFT that went into making the slab beforehand, as for its lattice constants, was done in our DFT code, another plane-wave PAW code.", "dft": "Plane-wave PAW DFT in VASP 6.6.1, with a cutoff of 500 eV, the Γ point alone, Gaussian smearing of 0.01 eV and a dipole correction. Each gas is one molecule in a box, at the same cutoff. The PAW datasets are VASP's Cl_h, H_GW, O_GW_new, Si and Sn_d, whose projectors are applied in real space on slabs. Structures were converged on r²SCAN+rVV10's own forces, to 0.03 eV/Å unless a doubt says otherwise, by our optimiser, in which a learned potential only chooses the next point. Each energy is then a single point from a fresh start, with its total moment held at a whole number. Where a closed shell on a slab had orbitals that polarise easily, or a narrow gap, a start with opposed moments was tried too, and a triplet if that won, if the gap was narrow or, in r²SCAN+rVV10, if one atom had filled and empty levels close together. A molecule with a small gap was tried at other total moments. Other methods began from r²SCAN+rVV10's moments, and on a slab kept an open shell's total. The lowest state is given, and that search can miss a lower one. The values in HSE06-D3(BJ), rev-vdW-DF2 and RPBE are such single points on r²SCAN+rVV10's structures, and not those methods' own minima or saddles. RPBE has no dispersion term, so can put a state that dispersion binds, as it does a large adsorbed molecule, far too high. Short launches in RPBE start each run, seed its spins, and print the charges of r²SCAN+rVV10's orbitals, which they then hold still. Their energies and forces, of which VASP can warn, aren't used.", "search": "Paths were searched with the potential PET-MAD (PET-MAD-S 1.6, learned from r²SCAN without spin), with D3(BJ) added. From 12 choices of reacting atoms it relaxed 220 poses with the bonds half made, tried to climb from 35 of them to saddles, and drove the bonds from 52 other starts, and found 6 paths, repeats included. The choices were of these sorts: at an OH bonded to one Sn, with that group's own hydrogen; at an OH bonded to one Sn, whose proton is passed on by an OH bonded to one Si and one Sn; at an OH bonded to one Sn, whose proton is passed on by an OH bonded to one Sn; at an OH bonded to one Sn, whose proton is passed on by an OH bonded to one Si. A second learned potential made 155 further searches for saddles and relaxed 200 poses of the adsorbed gas. 3 of the lowest paths were then tried in DFT. The record gives one that runs downhill from the gas if there is one, and otherwise the lowest, preferring those without side reactions. Each saddle has a negative curvature in DFT, and was followed down on both sides. A lower path, or another reaction altogether, may exist. Any barrier between the gas and the path's start wasn't searched for in DFT.", "zero_point_terms": "They are harmonic, from the vibrations of 8 atoms at and around the reacting bonds, with all the others held. Each is for r²SCAN+rVV10's own states, and needn't suit a method whose value is between others. DFT's are from central differences of 0.03 Å, which soften the turning of an X–H, so that a free H₂'s or HF's reads up to about 200i cm⁻¹. "}, "known_errors": ["This sort of step missed our check against measurements. Against 4 measured apparent activation energies, of silanes with silica's OH and of water with Al–CH₃, with zero-point terms added, r²SCAN+rVV10 was off by 0.27 eV on average (31% of their mean size), and too low in 2. On the same structures the error was 0.26 eV (30%) in HSE06-D3(BJ), 0.28 eV (33%) in rev-vdW-DF2, 0.48 eV (56%) in RPBE. Of 5 differences over 0.3 eV between those cases, r²SCAN+rVV10 had the right sign in 3, and was off by 0.45 eV (55%) on average. One reference was measured in supercritical CO₂, and one is our slope through two measured rates. No barrier of a metal precursor, or on a nitride, was checked. As a rough test of energies, one molecule's ligand exchanges in r²SCAN+rVV10 released this share of a whole cycle's measured heat, which includes the film's condensation: 72% for Al₂O₃. These checks, and any counts of repeated searches, are from calculations in our DFT code, another code. On our DFT code's structures for 81 cases, VASP's barriers and energies differed from that code's by a mean 0.016 eV in r²SCAN+rVV10 (1.4% of their mean size), by 0.009 eV or less in HSE06-D3(BJ) and RPBE (under 1%), and by 0.031 eV in rev-vdW-DF2 (3%). In the 38 quickest of 64 cases that were repeated whole, r²SCAN+rVV10's values differed by a median 0.013 eV (1%). But three of those searches ended with another path or site, and had values up to fourfold, or 1.5 eV, apart.", "In 97 random steps of this kind, searched with one potential, a second search with twice the tries found a path more than 0.1 eV lower, or one with no barrier, in 16, where barriers averaged 0.9 eV. Three slower ones hadn't ended, and neither search can find a mechanism that wasn't among its routes.", "In our DFT code, a finer k-mesh moved barriers and reaction energies by under 0.01 eV on average (under 1%), and by 0.17 eV at most.", "Energies are electronic ones, extrapolated to no smearing, with no zero-point, thermal or entropy terms and no spin–orbit coupling. They hold for this slab and coverage, and the slab's size wasn't varied for this case."], "doubts": ["Some of these results are doubtful; see the notes after them."], "reacting_bonds": {"site_and_mechanism": "at an OH bonded to one Sn, with that group's own hydrogen", "bonds_to_form": ["H118–Cl120", "Si119–O117"], "bonds_to_break": ["O117–H118", "Si119–Cl120"]}, "outcome": "One saddle was found on the path.", "values": [{"quantity": "barrier", "definition": "The energy of the saddle less that of the adsorbed complex. The path itself starts 0.38 eV above the latter, and no barrier between those two was calculated.", "eV": {"r²SCAN+rVV10": 0.42, "HSE06-D3(BJ)": 0.49, "rev-vdW-DF2": 0.44, "RPBE": 0.66}, "agreement": "The slab's 3 methods with dispersion span 0.07 eV, or 17% of r²SCAN+rVV10's value.", "zero_point_term_to_add_eV": {"r²SCAN+rVV10": 0.0}}, {"quantity": "saddle's energy from the gas", "definition": "The energy of the saddle less that of the reactants apart. It's negative where the saddle lies below the gas's level.", "eV": {"r²SCAN+rVV10": -0.11, "HSE06-D3(BJ)": -0.11, "rev-vdW-DF2": -0.05, "RPBE": 0.94}, "agreement": "The slab's 3 methods with dispersion agree on the sign, and span 0.06 eV, or 55% of r²SCAN+rVV10's value. RPBE, without dispersion, has the opposite sign to r²SCAN+rVV10.", "zero_point_term_to_add_eV": {"r²SCAN+rVV10": 0.02}}, {"quantity": "reverse barrier", "definition": "The energy of the saddle less that of the path's end.", "eV": {"r²SCAN+rVV10": 0.8, "HSE06-D3(BJ)": 0.84, "rev-vdW-DF2": 0.75, "RPBE": 1.02}, "agreement": "The slab's 3 methods with dispersion span 0.09 eV, or 11% of r²SCAN+rVV10's value.", "zero_point_term_to_add_eV": {"r²SCAN+rVV10": 0.06}}, {"quantity": "largest rise", "definition": "Each method's own largest rise from one state to a later one, between the reactants and the products, among the states that it calculated. In r²SCAN+rVV10 it's from the adsorbed complex to the saddle.", "eV": {"r²SCAN+rVV10": 0.42, "HSE06-D3(BJ)": 0.49, "rev-vdW-DF2": 0.44, "RPBE": 0.94}, "agreement": "The slab's 3 methods with dispersion span 0.07 eV, or 17% of r²SCAN+rVV10's value.", "zero_point_term_to_add_eV": {"r²SCAN+rVV10": 0.0}}, {"quantity": "adsorption energy", "definition": "The energy of the adsorbed complex less that of the reactants apart. It's negative where the gas binds, before it reacts. Only places near the reacting sites were searched.", "eV": {"r²SCAN+rVV10": -0.53, "HSE06-D3(BJ)": -0.6, "rev-vdW-DF2": -0.49, "RPBE": 0.28}, "agreement": "The slab's 3 methods with dispersion agree on the sign, and span 0.11 eV, or 21% of r²SCAN+rVV10's value. RPBE, without dispersion, has the opposite sign to r²SCAN+rVV10.", "zero_point_term_to_add_eV": {"r²SCAN+rVV10": 0.01}}, {"quantity": "reaction energy", "definition": "The energy of the products apart less that of the reactants apart. It's negative where the step releases energy. The surface after was relaxed from this path's end, and may not be in its lowest form.", "eV": {"r²SCAN+rVV10": -0.6, "HSE06-D3(BJ)": -0.64, "rev-vdW-DF2": -0.52, "RPBE": -0.09}, "agreement": "The slab's 3 methods with dispersion agree on the sign, and span 0.12 eV, or 20% of r²SCAN+rVV10's value. RPBE, without dispersion, has the same sign as r²SCAN+rVV10.", "zero_point_term_to_add_eV": {"r²SCAN+rVV10": -0.09}}, {"quantity": "reaction energy to the lowest product found", "definition": "The same equation's energy, to the lowest product of a separate search over sites and conformers, which a learned potential proposed and DFT relaxed. No path to that product was calculated. This case's series take this value. Its route or site, before it relaxed: at an OH bonded to one Sn, with that group's own hydrogen. In it O117 is bonded to Si119 and Sn110; Si119 is bonded to O117, Cl122, Cl123 and Cl121. It's the lower of the two in r²SCAN+rVV10, but in RPBE the product of the plain reaction energy lies lower.", "eV": {"r²SCAN+rVV10": -0.66, "HSE06-D3(BJ)": -0.71, "rev-vdW-DF2": -0.57, "RPBE": -0.02}, "agreement": "The slab's 3 methods with dispersion agree on the sign, and span 0.14 eV, or 21% of r²SCAN+rVV10's value."}, {"quantity": "reaction energy before anything leaves", "definition": "The energy of the path's end less that of the reactants apart.", "eV": {"r²SCAN+rVV10": -0.91, "HSE06-D3(BJ)": -0.96, "rev-vdW-DF2": -0.8, "RPBE": -0.08}, "agreement": "The slab's 3 methods with dispersion agree on the sign, and span 0.16 eV, or 18% of r²SCAN+rVV10's value. RPBE, without dispersion, has the same sign as r²SCAN+rVV10.", "zero_point_term_to_add_eV": {"r²SCAN+rVV10": -0.04}}, {"quantity": "desorption energy of what leaves", "definition": "The energy of the products apart less that of the path's end. It includes the surface's relaxation afterwards, and no barrier to it was searched for.", "eV": {"r²SCAN+rVV10": 0.3, "HSE06-D3(BJ)": 0.31, "rev-vdW-DF2": 0.28, "RPBE": -0.01}, "agreement": "The slab's 3 methods with dispersion agree on the sign, and span 0.03 eV, or 10% of r²SCAN+rVV10's value.", "zero_point_term_to_add_eV": {"r²SCAN+rVV10": -0.05}}], "rate_constants": {"about": "log₁₀ of rates in s⁻¹ over one saddle at one site, by harmonic transition-state theory. Each takes its method's energies, and r²SCAN+rVV10's quantum vibrations of the atoms that the zero-point terms cover, with those under 50 cm⁻¹ raised to that. The spread is that of the methods with dispersion. It isn't the whole error, since tunnelling, other paths, anharmonic motion and the other atoms' entropy are left out. None is given where a barrier is too low for the theory, or from a molecule that the method binds by under 3kT. They haven't been checked against measurements, and aren't rates of growth or etching.", "tables": [{"of": "From the gas over the saddle. It's for a free site and an ideal gas at 1 Torr, and holds while adsorbed molecules mostly desorb again. None is given where they would mostly fill the site.", "rates": [{"celsius": 100, "log10_per_second": {"r²SCAN+rVV10": 1.3, "HSE06-D3(BJ)": 1.4, "rev-vdW-DF2": 0.5, "RPBE": -12.9}, "spread_in_decades": 0.9}, {"celsius": 200, "log10_per_second": {"r²SCAN+rVV10": 1.1, "HSE06-D3(BJ)": 1.2, "rev-vdW-DF2": 0.5, "RPBE": -10.1}, "spread_in_decades": 0.7}, {"celsius": 300, "log10_per_second": {"r²SCAN+rVV10": 1.1, "HSE06-D3(BJ)": 1.1, "rev-vdW-DF2": 0.5, "RPBE": -8.2}, "spread_in_decades": 0.6}, {"celsius": 400, "log10_per_second": {"r²SCAN+rVV10": 1.0, "HSE06-D3(BJ)": 1.0, "rev-vdW-DF2": 0.6, "RPBE": -6.9}, "spread_in_decades": 0.4}]}, {"of": "From the adsorbed complex over the saddle. The molecule can desorb instead, so this doesn't rank gases by how readily they react.", "rates": [{"celsius": 100, "log10_per_second": {"r²SCAN+rVV10": 5.9, "HSE06-D3(BJ)": 5.0, "rev-vdW-DF2": 5.6, "RPBE": null}, "spread_in_decades": 0.9}, {"celsius": 200, "log10_per_second": {"r²SCAN+rVV10": 7.0, "HSE06-D3(BJ)": 6.3, "rev-vdW-DF2": 6.8, "RPBE": null}, "spread_in_decades": 0.7}, {"celsius": 300, "log10_per_second": {"r²SCAN+rVV10": 7.7, "HSE06-D3(BJ)": 7.1, "rev-vdW-DF2": 7.6, "RPBE": null}, "spread_in_decades": 0.6}, {"celsius": 400, "log10_per_second": {"r²SCAN+rVV10": 8.2, "HSE06-D3(BJ)": 7.7, "rev-vdW-DF2": 8.1, "RPBE": null}, "spread_in_decades": 0.5}]}, {"of": "Backwards from the path's end over the saddle. The molecule can desorb instead, so this doesn't rank gases by how readily they react.", "rates": [{"celsius": 100, "log10_per_second": {"r²SCAN+rVV10": 0.3, "HSE06-D3(BJ)": -0.4, "rev-vdW-DF2": 0.8, "RPBE": null}, "spread_in_decades": 1.2}, {"celsius": 200, "log10_per_second": {"r²SCAN+rVV10": 2.7, "HSE06-D3(BJ)": 2.2, "rev-vdW-DF2": 3.1, "RPBE": null}, "spread_in_decades": 0.9}, {"celsius": 300, "log10_per_second": {"r²SCAN+rVV10": 4.2, "HSE06-D3(BJ)": 3.8, "rev-vdW-DF2": 4.6, "RPBE": null}, "spread_in_decades": 0.8}, {"celsius": 400, "log10_per_second": {"r²SCAN+rVV10": 5.3, "HSE06-D3(BJ)": 4.9, "rev-vdW-DF2": 5.6, "RPBE": null}, "spread_in_decades": 0.7}]}]}, "notes": ["HSE06-D3(BJ)'s exact exchange is on VASP's coarser grid (PRECFOCK = Fast). "], "states": {"about": "All of these are r²SCAN+rVV10's, unless a key names another method. An atom's number is its place in the cell, and a bonded neighbour is any atom within about 1.3 times the sum of the covalent radii, which at a saddle can be a mere contact. Energies count from the surface before the step, with any arriving gas far away. An imaginary wavenumber is from DFT's curvature along a direction that the optimiser's model gave, so its size is roughly a lower limit. Stiff vibrations are the harmonic ones above 1300 cm⁻¹, of the atoms around the reacting bonds alone. A slab's gap and edges are those of the whole thin slab at its k-points, surface states and underside included, so they aren't the material's own. Where a molecule has no bound empty level, its LUMO is a state of its box. The dipole is the whole cell's, and is positive where its positive end is on top. Bader's charges are from VASP's smooth valence density, in basins that critic2 found, and in tests lay up to 0.23 e from those of our DFT code (about 6% of Si's, and 10% of H's). ", "in_order": [{"state": "the surface before the step", "is": "a minimum", "lengths_Å": {"O117–H118": 0.96}, "stiff_vibrations_per_cm": [3805], "bonded_neighbours_Å": {"O117": "H118 0.96, Sn110 1.96", "H118": "O117 0.96"}, "bader_charges_e": {"O117": -1.26, "H118": 0.65}, "gap_eV": {"r²SCAN+rVV10": 4.95, "HSE06-D3(BJ)": 6.18}, "band_edges_from_the_vacuum_eV": {"r²SCAN+rVV10": {"highest_filled": -7.86, "lowest_empty": -2.91}, "HSE06-D3(BJ)": {"highest_filled": -8.82, "lowest_empty": -2.64}}, "dipole_e_Å": 0.1}, {"state": "the arriving gas", "is": "a molecule of SiCl₄", "lengths_Å": {"Si119–Cl120": 2.02}, "bonded_neighbours_Å": {"Si119": "Cl121 2.02, Cl123 2.02, Cl122 2.02, Cl120 2.02", "Cl120": "Si119 2.02"}, "bader_charges_e": {"Si119": 2.91, "Cl120": -0.73}, "homo_lumo_gap_eV": {"r²SCAN+rVV10": 7.12, "HSE06-D3(BJ)": 7.92}}, {"state": "the adsorbed complex", "is": "a minimum off the path, the lowest that was found with the gas whole, which may lie at another site", "energy_eV": -0.53, "lengths_Å": {"Si119–Cl120": 2.02, "Cl121–H113": 2.8, "Cl123–O99": 3.2}, "stiff_vibrations_per_cm": [3804], "bonded_neighbours_Å": {"O99": "H101 0.97, Si75 1.62", "H113": "O111 0.97", "Si119": "Cl123 2.02, Cl120 2.02, Cl122 2.02, Cl121 2.03", "Cl120": "Si119 2.02", "Cl121": "Si119 2.03", "Cl123": "Si119 2.02"}, "bader_charges_e": {"O99": -1.49, "H113": 0.67, "Si119": 2.89, "Cl120": -0.71, "Cl121": -0.73, "Cl123": -0.71, "sum over the atoms from the gas": 0.01}, "gap_eV": {"r²SCAN+rVV10": 4.93, "HSE06-D3(BJ)": 6.17}, "dipole_e_Å": 0.05}, {"state": "the path's start", "is": "a minimum", "energy_eV": -0.16, "lengths_Å": {"H118–Cl120": 2.21, "Si119–O117": 1.75, "O117–H118": 0.98, "Si119–Cl120": 2.27}}, {"state": "the saddle", "is": "a saddle", "energy_eV": -0.11, "lengths_Å": {"H118–Cl120": 1.92, "Si119–O117": 1.71, "O117–H118": 1.02, "Si119–Cl120": 2.59}, "angles_deg": {"O117–H118–Cl120": 131, "Si119–Cl120–H118": 54, "H118–O117–Si119": 100, "Cl120–Si119–O117": 75}, "stiff_vibrations_per_cm": [2847], "bonded_neighbours_Å": {"O117": "H118 1.02, Si119 1.71, Sn110 2.15", "H118": "O117 1.02", "Si119": "O117 1.71, Cl122 2.02, Cl123 2.02, Cl121 2.13, Cl120 2.59", "Cl120": "Si119 2.59"}, "bader_charges_e": {"O117": -1.45, "H118": 0.67, "Si119": 2.92, "Cl120": -0.71}, "gap_eV": {"r²SCAN+rVV10": 3.39, "HSE06-D3(BJ)": 4.33}, "dipole_e_Å": -0.24}, {"state": "the path's end", "is": "a minimum", "energy_eV": -0.91, "lengths_Å": {"H118–Cl120": 1.3, "Si119–O117": 1.61, "O117–H118": 1.95, "Si119–Cl120": 3.95}, "stiff_vibrations_per_cm": [2685], "bonded_neighbours_Å": {"O117": "Si119 1.61, Sn110 2.01", "H118": "Cl120 1.30", "Si119": "O117 1.61, Cl122 2.02, Cl123 2.02, Cl121 2.06", "Cl120": "H118 1.30"}, "bader_charges_e": {"O117": -1.46, "H118": 0.34, "Si119": 2.98, "Cl120": -0.35}, "gap_eV": {"r²SCAN+rVV10": 4.78, "HSE06-D3(BJ)": 5.86}, "dipole_e_Å": -0.01}, {"state": "the surface after the step", "is": "a minimum", "lengths_Å": {"Si119–O117": 1.59}, "bonded_neighbours_Å": {"O117": "Si119 1.59, Sn110 1.98", "Si119": "O117 1.59, Cl122 2.02, Cl123 2.03, Cl121 2.06"}, "bader_charges_e": {"O117": -1.46, "Si119": 2.98}, "gap_eV": {"r²SCAN+rVV10": 4.93, "HSE06-D3(BJ)": 5.94}, "band_edges_from_the_vacuum_eV": {"r²SCAN+rVV10": {"highest_filled": -8.2, "lowest_empty": -3.27}, "HSE06-D3(BJ)": {"highest_filled": -8.91, "lowest_empty": -2.97}}, "dipole_e_Å": -0.11}, {"state": "the leaving gas", "is": "a molecule of HCl", "lengths_Å": {"H118–Cl120": 1.28}, "stiff_vibrations_per_cm": [2971], "bonded_neighbours_Å": {"H118": "Cl120 1.28", "Cl120": "H118 1.28"}, "bader_charges_e": {"H118": 0.27, "Cl120": -0.27}, "homo_lumo_gap_eV": {"r²SCAN+rVV10": 7.8, "HSE06-D3(BJ)": 8.31}}]}, "structures": {"about": "Positions in Å of the reacting groups and the atoms that hold them, with the vacuum along +z. The slab is periodic in its plane, so two bonded atoms may be printed a cell apart. The minima and saddles are r²SCAN+rVV10's.", "the path's start": "Sn110 2.70 11.38 15.21; O117 0.91 11.70 16.36; H118 0.41 12.41 15.89; Si119 -0.30 10.53 16.84; Cl120 -1.73 11.91 15.73; Cl121 1.31 9.50 17.93; Cl122 -1.45 10.65 18.52; Cl123 -0.59 9.00 15.50", "the saddle": "Sn110 2.72 11.35 15.21; O117 1.00 11.48 16.50; H118 0.39 12.21 16.14; Si119 -0.18 10.32 16.95; Cl120 -1.52 12.26 15.88; Cl121 1.25 9.01 17.84; Cl122 -1.32 10.61 18.59; Cl123 -0.86 9.11 15.47", "the path's end": "Sn110 2.62 11.27 15.26; O117 1.17 10.91 16.61; H118 -0.09 12.40 16.57; Si119 0.34 9.58 16.94; Cl120 -1.06 13.26 16.61; Cl121 1.62 8.11 17.58; Cl122 -0.98 9.95 18.42; Cl123 -0.64 8.88 15.31"}, "notes_on_the_results": {"doubts": ["The prepared hydroxide is metastable. "]}, "run_times": ["search for the lowest product with the learned potential PET-MAD and D3(BJ), 5 runs (117 to 123 atoms): 303 to 932 s each on 16 vCPUs (AMD EPYC, Intel Xeon).", "first guesses at the step's saddles with the learned potential PET-MAD and D3(BJ), 5 runs (117 to 123 atoms): 368 to 676 s each on 16 vCPUs (AMD EPYC, Intel Xeon).", "relaxations with a learned potential, and not DFT, 6 runs (115 to 123 atoms): 22 to 56 s each on one shared H100.", "checks of the proposed structures with the learned potential PET-MAD and D3(BJ), 6 runs (117 to 123 atoms): 37 to 1,957 s each on 8 vCPUs (AMD EPYC).", "r²SCAN+rVV10 relaxation in VASP, with the learned potential PET-MAD choosing the steps, 31 runs (112 to 123 atoms): 255 to 1,249 s each on 32 vCPUs (AMD EPYC, Intel Xeon).", "r²SCAN+rVV10 single point in VASP, after a rough start in RPBE, 34 runs (112 to 123 atoms): 184 to 1,035 s each on 32 vCPUs (AMD EPYC, Intel Xeon).", "r²SCAN+rVV10 relaxation of a molecule in VASP, with the learned potential PET-MAD choosing the steps, 4 runs (2 to 5 atoms): 62 to 235 s each on 8 vCPUs (AMD EPYC, Intel Xeon).", "r²SCAN+rVV10 single point of a molecule in VASP, after a rough start in RPBE, 4 runs (2 to 5 atoms): 80 to 121 s each on 8 vCPUs (AMD EPYC, Intel Xeon).", "search for the step's paths with the learned potential PET-MAD and D3(BJ) (123 atoms): 13,631 s on 16 vCPUs (AMD EPYC).", "searches for saddles and their ends with a learned potential, and not DFT, 3 runs (123 atoms): 51 to 591 s each on one shared H100.", "turning groups about their bonds, with no energies: 3 s on 4 vCPUs (AMD EPYC).", "r²SCAN+rVV10 search for saddles and their ends in VASP, with the learned potential PET-MAD choosing the steps, 2 runs (123 atoms): 6,501 to 19,065 s each on 32 vCPUs (Intel Xeon).", "rev-vdW-DF2 single point in VASP, after a rough start in RPBE, 6 runs (118 to 123 atoms): 207 to 502 s each on 16 vCPUs (AMD EPYC, Intel Xeon).", "RPBE single point in VASP, after a rough start in RPBE, 6 runs (118 to 123 atoms): 224 to 343 s each on 16 vCPUs (AMD EPYC, Intel Xeon).", "HSE06-D3(BJ) single point in VASP, after a rough start in RPBE, 6 runs (118 to 123 atoms): 348 to 909 s each on 32 vCPUs (AMD EPYC).", "rev-vdW-DF2 single point of a molecule in VASP, after a rough start in RPBE, 2 runs (2 to 5 atoms): 36 to 49 s each on 8 vCPUs (AMD EPYC, Intel Xeon).", "RPBE single point of a molecule in VASP, after a rough start in RPBE, 2 runs (2 to 5 atoms): 19 to 23 s each on 8 vCPUs (Intel Xeon).", "HSE06-D3(BJ) single point of a molecule in VASP, after a rough start in RPBE, 2 runs (2 to 5 atoms): 25 to 42 s each on 8 vCPUs (AMD EPYC, Intel Xeon).", "r²SCAN+rVV10 force constants by finite differences in VASP, 5 runs (118 to 123 atoms): 1,411 to 5,602 s each on 32 vCPUs (AMD EPYC, Intel Xeon).", "r²SCAN+rVV10 force constants by finite differences in VASP, 2 runs (2 to 5 atoms): 316 to 1,068 s each on 8 vCPUs (Intel Xeon)."]}